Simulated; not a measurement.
{"material": "amorphous SiO₂/largely crystalline HfO₂ with an oxide layer of 50% Ca and 50% La, at 3.6×10¹⁴ cations/cm²", "family": "thinner and thicker dipole layers between amorphous silica and largely crystalline hafnia", "design": {"dopant": "Ca", "codopant": "La", "share": 50, "cations": 4}, "added_cations_1e14_per_cm2": {"Ca": 1.81, "La": 1.81}, "method": "Learned potentials made this structure. NEP89 quenched the two films, and PET-MAD relaxed them, and then, with every mass set to 25 u, melted the middle of the stack at 5000 K, held it at 3200 K for 4.5 ps, cooled it to 1400 K in 9 ps and then to 100 K, and relaxed it. r²SCAN at 500 eV (PAW, Γ point, dipole correction) then relaxed it for up to 12 steps, towards 0.12 eV/Å. Atoms tagged 0 stayed where the potentials put them, and those tagged 2 moved as one body. The undoped stacks' and crystalline oxides' values were calculated beforehand in the DFT code, with the same PAW files. A threshold shift is the vacuum step of a blank, which is the same stack with a layer of HfO₂, less this stack's. The blank's layer has as many cations as this one. What HSE06 adds to the blank is taken from a blank with eight. No cell was tested for whether bonds still join the silica to the hafnia.", "check_against_measurements": "At this dose the method failed its check. With La, Al and Y, mean shifts from the blank were 0.165 V off, where predicting no shift gives 0.166, though the three came out in the measured order. From the stack with no layer, which wasn't the check's zero, they were 0.05 V off. The measured values were interpolated or scaled from other doses, and the other elements and quantities are unchecked at this one. No measured shift was compared for Ca. Measured with La alone, in other stacks: −55 mV for each 10¹⁴/cm² (Suarez-Segovia et al., IEEE Electron Device Letters), and −0.35 V from a cap of unknown dose (Sato et al., VLSI Symposium 2008).", "limits": "There is no silicon channel, gate metal or fixed charge, and the layer was put at the interface by hand. The potentials have no explicit long-range electrostatics. PET-MAD's energies favour large dipoles more than r²SCAN's do, so it probably exaggerates differences between layers. The slab's free faces can set its gap. The melt's height is fixed by an assumed volume for each oxide, which the added thickness mostly repeats.", "note": "This is one small glass. Its step scatters from glass to glass by 0.6 to 1.2 V, depending on the layer, so only the mean of many is a prediction. A state's shares are as the DFT code divides it among the atoms, and another division would give other shares.", "zero_of_the_shifts": "The blank only adds HfO₂ to HfO₂, which should shift nothing, yet its vacuum step lies 0.21 ± 0.05 V from that of the stack with no layer, for an unknown cause. So the zero of these shifts is unsure by about that much, and those from the blank were mostly more negative than the measured ones.", "threshold_shift_of_all_cells_V": {"mean": -0.35, "standard_error": 0.078, "cells": 127, "mean_from_the_stack_with_no_layer": -0.136}, "r2SCAN": {"vacuum_step_hafnia_less_silica_eV": -1.416, "slab_gap_eV": 3.636, "highest_filled_state_shares": {"Si": 0.03, "O": 0.93, "Hf": 0.02, "La": 0.01, "Ca": 0.0}, "lowest_empty_state_shares": {"Si": 0.0, "O": 0.39, "Hf": 0.61, "La": 0.0, "Ca": 0.0}, "threshold_shift_V": -0.8, "largest_force_left_eV_per_angstrom": 0.058, "dopants": {"Ca": {"effective_coordination_number": 4.92, "oxygen_bond_angstrom": 2.388, "share_of_its_oxygens_on_Si": 0.7, "share_of_its_oxygens_on_Hf": 0.5}, "La": {"effective_coordination_number": 5.08, "oxygen_bond_angstrom": 2.372, "share_of_its_oxygens_on_Si": 0.5, "share_of_its_oxygens_on_Hf": 0.5}}, "Si_O_Si_bridges": 42, "oxygens_on_one_Si": 12, "O_O_bonds": 0}, "structure_from_the_learned_potentials": {"cell_angstrom": [10.5, 10.5, 28.0], "elements": "Si O Si Si Si O O Si O O Si O O O O O Si O Si O O O O Si O Si Si O O O O Si O O O Si Si Si O O O Si Si Si Si O Si O O O O O O Si O O Si O O O O O O O O O Si O O Si O O Hf Hf O O O O Hf O Hf O O O O O O O Hf O O O O Hf Hf O O O Hf Hf O O Hf Hf O O O Hf O O O O O O O Hf Hf O Hf O O O O O O O O Hf O Hf O Hf Hf O O Hf O Hf O Hf O Hf Hf O O O La Ca Ca O La O O", "tags": "000101000001100001110101011000110100001110110110101011000011010011101011212221211122111211212222122122212211221122212211112211121211211221221111111111111", "positions_angstrom": [[4.517, 4.554, 6.405], [3.075, 4.313, 7.098], [4.161, 9.939, 6.422], [3.579, 9.235, 13.324], [8.043, 7.101, 6.488], [2.91, 0.204, 12.854], [4.951, 3.144, 5.748], [3.866, 0.668, 8.903], [1.1, 3.578, 8.765], [8.564, 9.489, 8.854], [5.426, 1.963, 6.765], [0.277, 0.024, 18.566], [6.105, 1.959, 16.683], [9.339, 2.092, 8.493], [1.422, 2.11, 6.658], [8.844, 5.83, 5.891], [1.598, 0.598, 7.238], [2.077, 10.214, 16.897], [3.761, 1.444, 11.98], [7.944, 0.379, 11.182], [9.036, 8.365, 6.55], [2.784, 5.448, 11.487], [6.899, 2.22, 7.331], [7.652, 7.436, 15.637], [2.257, 0.732, 8.717], [2.74, 7.062, 11.397], [8.141, 9.495, 10.438], [7.51, 6.721, 7.985], [4.508, 1.939, 8.119], [8.569, 0.456, 6.596], [9.208, 6.402, 10.653], [10.231, 7.421, 11.441], [5.689, 4.797, 7.512], [9.072, 7.533, 16.571], [2.621, 10.382, 6.203], [6.006, 6.187, 8.284], [9.541, 4.578, 6.607], [8.461, 1.982, 7.112], [4.078, 0.77, 10.497], [4.194, 7.544, 10.759], [9.475, 8.872, 11.206], [9.264, 9.726, 7.386], [2.366, 4.229, 12.505], [10.485, 3.46, 13.925], [1.624, 3.633, 7.212], [5.094, 1.863, 12.681], [8.079, 5.236, 10.617], [5.227, 0.574, 5.95], [2.745, 7.874, 12.856], [0.638, 4.596, 6.347], [6.614, 5.568, 9.806], [5.017, 7.252, 7.563], [5.913, 6.789, 12.691], [5.555, 7.98, 11.646], [9.304, 4.631, 8.24], [4.519, 5.859, 5.414], [5.155, 7.275, 5.937], [0.322, 10.137, 7.431], [7.698, 0.848, 14.297], [6.805, 8.497, 10.727], [6.736, 7.377, 5.553], [0.804, 2.056, 14.108], [4.384, 8.617, 5.516], [4.37, 9.854, 8.062], [10.324, 7.333, 13.027], [9.043, 3.813, 10.448], [6.76, 5.586, 13.439], [8.979, 3.137, 6.09], [1.265, 7.425, 10.762], [10.008, 3.449, 9.125], [2.78, 2.762, 11.899], [7.507, 4.917, 12.119], [3.807, 2.781, 21.066], [1.894, 6.43, 18.294], [9.05, 1.37, 20.581], [3.809, 1.409, 22.54], [2.059, 3.899, 20.764], [3.815, 2.318, 18.855], [0.308, 2.785, 21.061], [9.106, 10.475, 16.707], [5.43, 0.958, 18.454], [0.076, 5.368, 18.324], [5.555, 1.371, 20.58], [3.804, 6.669, 22.511], [9.069, 2.796, 17.073], [1.789, 7.624, 16.685], [3.712, 1.546, 15.195], [2.062, 9.156, 20.752], [5.847, 6.418, 18.3], [0.508, 9.647, 14.973], [7.307, 4.23, 22.584], [0.3, 7.877, 18.822], [3.804, 4.227, 22.586], [0.31, 8.039, 21.032], [5.555, 5.377, 22.15], [9.056, 3.896, 20.769], [5.425, 9.933, 16.828], [3.813, 9.465, 22.57], [9.06, 0.115, 22.158], [0.215, 9.211, 16.909], [5.555, 3.897, 20.774], [0.309, 4.229, 22.579], [7.31, 8.036, 21.036], [0.502, 3.737, 17.147], [0.306, 6.669, 22.504], [5.553, 6.624, 20.558], [1.644, 2.135, 16.714], [9.057, 6.746, 18.497], [5.564, 9.154, 20.755], [2.059, 6.629, 20.554], [5.027, 9.194, 12.609], [7.216, 2.668, 18.997], [7.304, 1.411, 22.542], [0.311, 9.467, 22.57], [0.309, 1.41, 22.531], [9.108, 1.192, 18.446], [3.811, 8.037, 21.034], [7.304, 6.669, 22.513], [7.207, 0.133, 15.995], [3.909, 7.37, 18.396], [7.323, 0.231, 18.425], [0.246, 4.428, 15.261], [9.051, 6.626, 20.555], [7.314, 9.466, 22.575], [7.724, 5.33, 18.158], [2.316, 4.831, 17.244], [0.411, 2.566, 18.958], [2.059, 5.377, 22.143], [3.462, 9.235, 14.921], [7.304, 2.783, 21.067], [2.905, 4.702, 13.952], [3.706, 9.001, 16.992], [9.057, 5.377, 22.145], [7.811, 6.306, 14.487], [7.317, 7.742, 18.973], [5.562, 0.115, 22.159], [2.063, 1.373, 20.579], [7.173, 3.58, 17.304], [9.059, 9.154, 20.753], [2.062, 0.115, 22.156], [3.745, 10.24, 18.675], [2.098, 1.157, 18.479], [1.978, 0.766, 15.008], [6.304, 7.163, 16.514], [7.551, 8.882, 14.962], [0.735, 4.272, 12.677], [7.319, 2.257, 12.503], [1.252, 6.474, 14.498], [9.238, 9.665, 13.523], [5.4, 4.647, 17.488], [4.107, 3.644, 15.621], [6.003, 4.439, 14.251], [8.957, 3.249, 13.695]]}, "structure_after_r2SCAN": {"cell_angstrom": [10.5, 10.5, 28.0], "elements": "Si O Si Si Si O O Si O O Si O O O O O Si O Si O O O O Si O Si Si O O O O Si O O O Si Si Si O O O Si Si Si Si O Si O O O O O O Si O O Si O O O O O O O O O Si O O Si O O Hf Hf O O O O Hf O Hf O O O O O O O Hf O O O O Hf Hf O O O Hf Hf O O Hf Hf O O O Hf O O O O O O O Hf Hf O Hf O O O O O O O O Hf O Hf O Hf Hf O O Hf O Hf O Hf O Hf Hf O O O La Ca Ca O La O O", "tags": "000101000001100001110101011000110100001110110110101011000011010011101011212221211122111211212222122122212211221122212211112211121211211221221111111111111", "positions_angstrom": [[4.517, 4.554, 6.405], [3.075, 4.313, 7.098], [4.161, 9.939, 6.422], [3.756, 9.128, 13.117], [8.043, 7.101, 6.488], [3.072, 0.111, 12.725], [4.951, 3.144, 5.748], [3.866, 0.668, 8.903], [1.1, 3.578, 8.765], [8.564, 9.489, 8.854], [5.426, 1.963, 6.765], [0.586, 0.018, 18.274], [6.342, 1.967, 16.378], [9.339, 2.092, 8.493], [1.422, 2.11, 6.658], [8.844, 5.83, 5.891], [1.598, 0.598, 7.238], [2.371, 10.208, 16.591], [3.954, 1.371, 11.92], [8.178, 0.186, 11.297], [9.036, 8.365, 6.55], [3.002, 5.33, 11.285], [6.899, 2.22, 7.331], [7.913, 7.483, 15.371], [2.257, 0.732, 8.717], [2.919, 6.938, 11.169], [8.309, 9.351, 10.446], [7.51, 6.721, 7.985], [4.508, 1.939, 8.119], [8.569, 0.456, 6.596], [9.315, 6.306, 10.539], [10.43, 7.268, 11.287], [5.689, 4.797, 7.512], [9.346, 7.574, 16.274], [2.621, 10.382, 6.203], [6.006, 6.187, 8.284], [9.541, 4.578, 6.607], [8.461, 1.982, 7.112], [4.188, 0.674, 10.454], [4.403, 7.39, 10.556], [9.714, 8.738, 11.058], [9.264, 9.726, 7.386], [2.555, 4.152, 12.335], [10.629, 3.494, 13.712], [1.624, 3.633, 7.212], [5.331, 1.798, 12.524], [8.119, 5.215, 10.546], [5.227, 0.574, 5.95], [2.911, 7.798, 12.597], [0.638, 4.596, 6.347], [6.641, 5.546, 9.78], [5.017, 7.252, 7.563], [5.954, 6.708, 12.669], [5.707, 7.838, 11.525], [9.304, 4.631, 8.24], [4.519, 5.859, 5.414], [5.155, 7.275, 5.937], [0.322, 10.137, 7.431], [8.044, 0.928, 14.113], [7.021, 8.315, 10.692], [6.736, 7.377, 5.553], [0.838, 2.023, 13.886], [4.384, 8.617, 5.516], [4.37, 9.854, 8.062], [10.594, 7.149, 12.852], [9.044, 3.756, 10.434], [6.905, 5.552, 13.378], [8.979, 3.137, 6.09], [1.435, 7.253, 10.529], [10.008, 3.449, 9.125], [2.97, 2.666, 11.8], [7.542, 4.884, 12.027], [4.132, 2.753, 20.734], [2.206, 6.418, 18.008], [9.375, 1.342, 20.249], [4.134, 1.381, 22.208], [2.385, 3.871, 20.432], [4.118, 2.324, 18.507], [0.633, 2.756, 20.729], [9.43, 10.47, 16.408], [5.706, 0.956, 18.141], [0.391, 5.358, 18.062], [5.881, 1.342, 20.248], [4.13, 6.64, 22.179], [9.374, 2.782, 16.741], [2.081, 7.606, 16.417], [3.9, 1.476, 14.844], [2.387, 9.128, 20.42], [6.152, 6.398, 17.991], [0.821, 9.601, 14.682], [7.633, 4.201, 22.253], [0.601, 7.871, 18.506], [4.129, 4.198, 22.254], [0.636, 8.011, 20.7], [5.881, 5.349, 21.818], [9.381, 3.868, 20.437], [5.689, 9.963, 16.543], [4.138, 9.437, 22.238], [9.385, 0.086, 21.826], [0.512, 9.195, 16.639], [5.88, 3.869, 20.442], [0.635, 4.201, 22.247], [7.635, 8.007, 20.704], [0.771, 3.748, 16.875], [0.632, 6.641, 22.172], [5.878, 6.596, 20.226], [1.942, 2.165, 16.417], [9.366, 6.724, 18.17], [5.89, 9.125, 20.423], [2.385, 6.6, 20.222], [5.171, 9.133, 12.353], [7.573, 2.698, 18.645], [7.63, 1.383, 22.21], [0.637, 9.438, 22.238], [0.634, 1.382, 22.199], [9.413, 1.209, 18.12], [4.137, 8.008, 20.702], [7.63, 6.641, 22.181], [7.494, 0.134, 15.751], [4.216, 7.362, 18.13], [7.621, 0.247, 18.066], [0.497, 4.457, 15.015], [9.377, 6.597, 20.223], [7.639, 9.438, 22.244], [8.053, 5.357, 17.661], [2.607, 4.824, 16.957], [0.712, 2.552, 18.643], [2.384, 5.349, 21.811], [3.796, 8.992, 14.694], [7.63, 2.755, 20.735], [3.099, 4.633, 13.769], [4.004, 8.98, 16.716], [9.382, 5.349, 21.813], [8.049, 6.324, 14.261], [7.642, 7.711, 18.661], [5.888, 0.087, 21.827], [2.388, 1.344, 20.247], [7.463, 3.583, 16.908], [9.385, 9.126, 20.421], [2.388, 0.087, 21.824], [4.024, 10.24, 18.398], [2.395, 1.132, 18.163], [2.122, 0.797, 14.747], [6.545, 7.241, 16.235], [7.817, 8.919, 14.672], [0.921, 4.188, 12.426], [7.538, 2.251, 12.346], [1.579, 6.478, 14.321], [9.506, 9.776, 13.273], [5.691, 4.618, 17.275], [4.302, 3.552, 15.489], [6.26, 4.418, 14.302], [9.08, 3.412, 13.548]]}, "run_times": ["melt and quench of 2 cells with the learned potential PET-MAD, 64 runs (153 atoms): 2,078 to 5,791 s each on 4 vCPUs (AMD EPYC, Intel Xeon).", "r²SCAN relaxation, 127 runs (153 atoms): 92 to 796 s each on 16 vCPUs (AMD EPYC, Intel Xeon).", "HSE06 single point, 4 runs (153 atoms): 467 to 1,190 s each on 16 vCPUs (AMD EPYC, Intel Xeon)."]}